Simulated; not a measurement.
{"series": "On surfaces of HfO₂ that end in a halide, a metal atom takes 4 OCH₃ in exchange for the surface's halide", "what_changes": "the face or the site", "about": "These values are gathered from the members' own records, and the series may have further members that aren't given here. A pair of members is compared in the methods that have both. The methods disagree on it if two put it in opposite orders, each by more than any stated margin, and it's otherwise too close to tell if one is within that margin. Signs are counted likewise. A percentage is null where the mean size is within the margin. Agreement between methods doesn't show that they're right.", "quantities": [{"quantity": "the energy to take up the last ligand from its acid, in eV", "methods_and_checks": ["A model of a step in thermal atomic layer etching. Materials and reagents are varied systematically, so this pair needn't be a known or workable etch. Each value is the energy of its equation's right side less the left, so a large positive one is a very unfavourable step. What isn't in square brackets is a gas. Each gas is the one written molecule, though some would condense or form dimers, as those of Al and Ga do strongly. Plane-wave PAW DFT, with no zero-point terms. Learned potentials proposed the structures, r²SCAN+rVV10 converged them, and any other method is a single point on those. RPBE has no dispersion term, so can put a state that dispersion binds, as it does a large adsorbed molecule, far too high. This sort missed our check against the temperatures at which chlorosilanes and TiCl₄ begin to etch fluoride powders, which tests only an order. Over 17 cases, the energy of an atom's whole removal from one flat face in r²SCAN+rVV10 put 28 of 38 like pairs (74%) in the measured order, where the mark was 75% and chance gives 50%. Those cases rest on seven slabs, and no other ligand or sort of surface was tested. With two or more ligands on the atom, one search alone can miss a far lower form. "], "members": [{"member": "amorphous HfO₂ with 6.7 F per nm²", "note": "[Hf with 3 OCH₃] + CH₃OH → [Hf with 4 OCH₃] + HF. It starts from a rebuilt surface, 0.21 eV below the prepared one in r²SCAN+rVV10, in which the Hf atom has 5 F and 1 O as neighbours. An O and an F beside that atom have traded sites. The whole face can rebuild to a lower form. Its own record lists a doubt.", "r²SCAN+rVV10": 0.54, "HSE06-D3(BJ)": 0.47, "rev-vdW-DF2": 0.48, "RPBE": 0.66, "ωB97M-V": 0.5}, {"member": "chlorinated monoclinic HfO₂(-111), with 9.2 Cl per nm²", "note": "[Hf with 3 OCH₃] + CH₃OH → [Hf with 4 OCH₃] + HCl. It starts from a rebuilt surface, 0.76 eV below the prepared one in r²SCAN+rVV10, in which the Hf atom has already come out onto the surface, 3.2 Å from its site, and has 5 Cl and 1 O as neighbours. Some O and Cl have also changed sites. With 3 OCH₃, 1 of the surface's own O has changed site. That state's energy includes this, on which the methods can differ much. With 3 OCH₃, the Hf atom has moved 4.2 Å from its place in the rebuilt surface. With 4 OCH₃, 1 of the surface's own O has changed site. That state's energy includes this, on which the methods can differ much. With 4 OCH₃, the Hf atom has moved 4.1 Å from its place in the rebuilt surface. By a learned potential, the surface with 4 OCH₃ on its Hf atom and 4 Cl fewer is metastable by about 0.3 eV. Its own record lists a doubt.", "r²SCAN+rVV10": 0.0, "HSE06-D3(BJ)": 0.1, "rev-vdW-DF2": -0.03, "RPBE": 0.1, "ωB97M-V": 0.02}, {"member": "fluorinated monoclinic HfO₂(-111), with 18.3 F per nm²", "note": "[Hf with 3 OCH₃] + CH₃OH → [Hf with 4 OCH₃] + HF. It starts from a rebuilt surface, 1.19 eV below the prepared one in r²SCAN+rVV10, in which the Hf atom has already come out onto the surface, 6.3 Å from its site, and has 6 F as neighbours. An O and an F have also traded sites 8 Å from that atom, which gives 0.2 eV of that gain. With 3 OCH₃, 1 of the surface's own O has changed site. That state's energy includes this, on which the methods can differ much. With 3 OCH₃, the Hf atom has moved 6.5 Å from its place in the rebuilt surface. With 4 OCH₃, 1 of the surface's own O has changed site. That state's energy includes this, on which the methods can differ much. With 4 OCH₃, the Hf atom has moved 6.4 Å from its place in the rebuilt surface. The whole face can rebuild to a lower form. Its own record lists a doubt.", "r²SCAN+rVV10": 0.21, "HSE06-D3(BJ)": 0.15, "rev-vdW-DF2": 0.18, "RPBE": 0.5, "ωB97M-V": 0.19}], "agreement": {"margin": 0.03, "all methods but RPBE": {"on_each_member's_sign": {"agree": 2, "disagree": 0, "too_close_to_tell": 1}, "on_each_pair's_order": {"agree": 3, "disagree": 0}}, "all methods": {"on_each_member's_sign": {"agree": 2, "disagree": 0, "too_close_to_tell": 1}, "on_each_pair's_order": {"agree": 3, "disagree": 0}}, "HSE06-D3(BJ) against r²SCAN+rVV10": {"on_each_member's_sign": {"agree": 2, "disagree": 0, "too_close_to_tell": 1}, "on_each_pair's_order": {"agree": 3, "disagree": 0}, "mean_difference": -0.01, "mean_absolute_difference_as_percent_of_the_mean_size": 30.7, "mean_absolute_difference_in_changes_between_members_as_percent_of_their_mean_size": 31.5}, "rev-vdW-DF2 against r²SCAN+rVV10": {"on_each_member's_sign": {"agree": 2, "disagree": 0, "too_close_to_tell": 1}, "on_each_pair's_order": {"agree": 3, "disagree": 0}, "mean_difference": -0.04, "mean_absolute_difference_as_percent_of_the_mean_size": 16.0, "mean_absolute_difference_in_changes_between_members_as_percent_of_their_mean_size": 5.6}, "ωB97M-V against r²SCAN+rVV10": {"on_each_member's_sign": {"agree": 2, "disagree": 0, "too_close_to_tell": 1}, "on_each_pair's_order": {"agree": 3, "disagree": 0}, "mean_difference": -0.0133, "mean_absolute_difference_as_percent_of_the_mean_size": 10.7, "mean_absolute_difference_in_changes_between_members_as_percent_of_their_mean_size": 11.1}, "RPBE against r²SCAN+rVV10": {"on_each_member's_sign": {"agree": 2, "disagree": 0, "too_close_to_tell": 1}, "on_each_pair's_order": {"agree": 3, "disagree": 0}, "mean_difference": 0.17, "mean_absolute_difference_as_percent_of_the_mean_size": 68.0, "mean_absolute_difference_in_changes_between_members_as_percent_of_their_mean_size": 35.2}}}, {"quantity": "the energy for the atom to leave with its ligands, in eV", "methods_and_checks": ["A model of a step in thermal atomic layer etching. Materials and reagents are varied systematically, so this pair needn't be a known or workable etch. Each value is the energy of its equation's right side less the left, so a large positive one is a very unfavourable step. What isn't in square brackets is a gas. Each gas is the one written molecule, though some would condense or form dimers, as those of Al and Ga do strongly. Plane-wave PAW DFT, with no zero-point terms. Learned potentials proposed the structures, r²SCAN+rVV10 converged them, and any other method is a single point on those. RPBE has no dispersion term, so can put a state that dispersion binds, as it does a large adsorbed molecule, far too high. This sort missed our check against the temperatures at which chlorosilanes and TiCl₄ begin to etch fluoride powders, which tests only an order. Over 17 cases, the energy of an atom's whole removal from one flat face in r²SCAN+rVV10 put 28 of 38 like pairs (74%) in the measured order, where the mark was 75% and chance gives 50%. Those cases rest on seven slabs, and no other ligand or sort of surface was tested. With two or more ligands on the atom, one search alone can miss a far lower form. "], "members": [{"member": "amorphous HfO₂ with 6.7 F per nm²", "note": "[Hf with 4 OCH₃] → [vacancy] + Hf(OCH₃)₄. It starts from a rebuilt surface, 0.21 eV below the prepared one in r²SCAN+rVV10, in which the Hf atom has 5 F and 1 O as neighbours. An O and an F beside that atom have traded sites. Around the vacancy, 1 of the surface's own O has changed site. That state's energy includes this, on which the methods can differ much. The whole face can rebuild to a lower form. Its own record lists a doubt.", "r²SCAN+rVV10": 5.44, "HSE06-D3(BJ)": 5.22, "rev-vdW-DF2": 4.57, "RPBE": 2.03, "ωB97M-V": 5.67}, {"member": "chlorinated monoclinic HfO₂(-111), with 9.2 Cl per nm²", "note": "[Hf with 4 OCH₃] → [vacancy] + Hf(OCH₃)₄. It starts from a rebuilt surface, 0.76 eV below the prepared one in r²SCAN+rVV10, in which the Hf atom has already come out onto the surface, 3.2 Å from its site, and has 5 Cl and 1 O as neighbours. Some O and Cl have also changed sites. With 4 OCH₃, 1 of the surface's own O has changed site. That state's energy includes this, on which the methods can differ much. With 4 OCH₃, the Hf atom has moved 4.1 Å from its place in the rebuilt surface. Around the vacancy, 1 of the surface's own O has changed site. That state's energy includes this, on which the methods can differ much. By a learned potential, the surface with 4 OCH₃ on its Hf atom and 4 Cl fewer is metastable by about 0.3 eV. Its own record lists a doubt.", "r²SCAN+rVV10": 3.84, "HSE06-D3(BJ)": 3.72, "rev-vdW-DF2": 3.19, "ωB97M-V": 3.93}, {"member": "fluorinated monoclinic HfO₂(-111), with 18.3 F per nm²", "note": "[Hf with 4 OCH₃] → [vacancy] + Hf(OCH₃)₄. It starts from a rebuilt surface, 1.19 eV below the prepared one in r²SCAN+rVV10, in which the Hf atom has already come out onto the surface, 6.3 Å from its site, and has 6 F as neighbours. An O and an F have also traded sites 8 Å from that atom, which gives 0.2 eV of that gain. With 4 OCH₃, 1 of the surface's own O has changed site. That state's energy includes this, on which the methods can differ much. With 4 OCH₃, the Hf atom has moved 6.4 Å from its place in the rebuilt surface. The whole face can rebuild to a lower form. Its own record lists a doubt.", "r²SCAN+rVV10": 4.27, "HSE06-D3(BJ)": 3.97, "rev-vdW-DF2": 3.39, "RPBE": 0.25, "ωB97M-V": 4.42}]}, {"quantity": "the energy of the whole removal from this site, in eV", "methods_and_checks": ["A model of a step in thermal atomic layer etching. Materials and reagents are varied systematically, so this pair needn't be a known or workable etch. Each value is the energy of its equation's right side less the left, so a large positive one is a very unfavourable step. What isn't in square brackets is a gas. Each gas is the one written molecule, though some would condense or form dimers, as those of Al and Ga do strongly. Plane-wave PAW DFT, with no zero-point terms. Learned potentials proposed the structures, r²SCAN+rVV10 converged them, and any other method is a single point on those. RPBE has no dispersion term, so can put a state that dispersion binds, as it does a large adsorbed molecule, far too high. This sort missed our check against the temperatures at which chlorosilanes and TiCl₄ begin to etch fluoride powders, which tests only an order. Over 17 cases, the energy of an atom's whole removal from one flat face in r²SCAN+rVV10 put 28 of 38 like pairs (74%) in the measured order, where the mark was 75% and chance gives 50%. Those cases rest on seven slabs, and no other ligand or sort of surface was tested. With two or more ligands on the atom, one search alone can miss a far lower form. "], "members": [{"member": "amorphous HfO₂ with 6.7 F per nm²", "note": "[surface] + 4 CH₃OH → [vacancy] + Hf(OCH₃)₄ + 4 HF. It starts from a rebuilt surface, 0.21 eV below the prepared one in r²SCAN+rVV10, in which the Hf atom has 5 F and 1 O as neighbours. An O and an F beside that atom have traded sites. Around the vacancy, 1 of the surface's own O has changed site. That state's energy includes this, on which the methods can differ much. The whole face can rebuild to a lower form. Its own record lists a doubt.", "r²SCAN+rVV10": 6.41, "HSE06-D3(BJ)": 5.97, "rev-vdW-DF2": 5.41, "RPBE": 4.07, "ωB97M-V": 6.44}, {"member": "chlorinated monoclinic HfO₂(-111), with 9.2 Cl per nm²", "note": "[surface] + 4 CH₃OH → [vacancy] + Hf(OCH₃)₄ + 4 HCl. It starts from a rebuilt surface, 0.76 eV below the prepared one in r²SCAN+rVV10, in which the Hf atom has already come out onto the surface, 3.2 Å from its site, and has 5 Cl and 1 O as neighbours. Some O and Cl have also changed sites. Around the vacancy, 1 of the surface's own O has changed site. That state's energy includes this, on which the methods can differ much. Its own record lists a doubt.", "r²SCAN+rVV10": 3.39, "HSE06-D3(BJ)": 3.73, "rev-vdW-DF2": 2.79, "RPBE": 1.22, "ωB97M-V": 3.54}, {"member": "fluorinated monoclinic HfO₂(-111), with 18.3 F per nm²", "note": "[surface] + 4 CH₃OH → [vacancy] + Hf(OCH₃)₄ + 4 HF. It starts from a rebuilt surface, 1.19 eV below the prepared one in r²SCAN+rVV10, in which the Hf atom has already come out onto the surface, 6.3 Å from its site, and has 6 F as neighbours. An O and an F have also traded sites 8 Å from that atom, which gives 0.2 eV of that gain. The whole face can rebuild to a lower form. Its own record lists a doubt.", "r²SCAN+rVV10": 4.66, "HSE06-D3(BJ)": 4.29, "rev-vdW-DF2": 3.97, "RPBE": 3.13, "ωB97M-V": 4.64}], "agreement": {"margin": 0.03, "all methods but RPBE": {"on_each_member's_sign": {"agree": 3, "disagree": 0}, "on_each_pair's_order": {"agree": 3, "disagree": 0}}, "all methods": {"on_each_member's_sign": {"agree": 3, "disagree": 0}, "on_each_pair's_order": {"agree": 3, "disagree": 0}}, "HSE06-D3(BJ) against r²SCAN+rVV10": {"on_each_member's_sign": {"agree": 3, "disagree": 0}, "on_each_pair's_order": {"agree": 3, "disagree": 0}, "mean_difference": -0.157, "mean_absolute_difference_as_percent_of_the_mean_size": 8.0, "mean_absolute_difference_in_changes_between_members_as_percent_of_their_mean_size": 25.8}, "rev-vdW-DF2 against r²SCAN+rVV10": {"on_each_member's_sign": {"agree": 3, "disagree": 0}, "on_each_pair's_order": {"agree": 3, "disagree": 0}, "mean_difference": -0.763, "mean_absolute_difference_as_percent_of_the_mean_size": 15.8, "mean_absolute_difference_in_changes_between_members_as_percent_of_their_mean_size": 13.2}, "ωB97M-V against r²SCAN+rVV10": {"on_each_member's_sign": {"agree": 3, "disagree": 0}, "on_each_pair's_order": {"agree": 3, "disagree": 0}, "mean_difference": 0.0533, "mean_absolute_difference_as_percent_of_the_mean_size": 1.4, "mean_absolute_difference_in_changes_between_members_as_percent_of_their_mean_size": 5.6}, "RPBE against r²SCAN+rVV10": {"on_each_member's_sign": {"agree": 3, "disagree": 0}, "on_each_pair's_order": {"agree": 3, "disagree": 0}, "mean_difference": -2.01, "mean_absolute_difference_as_percent_of_the_mean_size": 41.8, "mean_absolute_difference_in_changes_between_members_as_percent_of_their_mean_size": 26.8}}}, {"quantity": "the energy to take up the last ligand from another reagent, in eV", "methods_and_checks": ["A model of a step in thermal atomic layer etching. Materials and reagents are varied systematically, so this pair needn't be a known or workable etch. Each value is the energy of its equation's right side less the left, so a large positive one is a very unfavourable step. What isn't in square brackets is a gas. Each gas is the one written molecule, though some would condense or form dimers, as those of Al and Ga do strongly. Plane-wave PAW DFT, with no zero-point terms. Learned potentials proposed the structures, r²SCAN+rVV10 converged them, and any other method is a single point on those. RPBE has no dispersion term, so can put a state that dispersion binds, as it does a large adsorbed molecule, far too high. This sort missed our check against the temperatures at which chlorosilanes and TiCl₄ begin to etch fluoride powders, which tests only an order. Over 17 cases, the energy of an atom's whole removal from one flat face in r²SCAN+rVV10 put 28 of 38 like pairs (74%) in the measured order, where the mark was 75% and chance gives 50%. Those cases rest on seven slabs, and no other ligand or sort of surface was tested. With two or more ligands on the atom, one search alone can miss a far lower form. "], "members": [{"member": "amorphous HfO₂ with 6.7 F per nm²", "note": "[Hf with 3 OCH₃] + Si(CH₃)₃(OCH₃) → [Hf with 4 OCH₃] + SiF(CH₃)₃. It starts from a rebuilt surface, 0.21 eV below the prepared one in r²SCAN+rVV10, in which the Hf atom has 5 F and 1 O as neighbours. An O and an F beside that atom have traded sites. The whole face can rebuild to a lower form. Its own record lists a doubt.", "r²SCAN+rVV10": -0.01, "HSE06-D3(BJ)": -0.04, "rev-vdW-DF2": -0.02, "RPBE": 0.05, "ωB97M-V": -0.02}, {"member": "fluorinated monoclinic HfO₂(-111), with 18.3 F per nm²", "note": "[Hf with 3 OCH₃] + Si(CH₃)₃(OCH₃) → [Hf with 4 OCH₃] + SiF(CH₃)₃. It starts from a rebuilt surface, 1.19 eV below the prepared one in r²SCAN+rVV10, in which the Hf atom has already come out onto the surface, 6.3 Å from its site, and has 6 F as neighbours. An O and an F have also traded sites 8 Å from that atom, which gives 0.2 eV of that gain. With 3 OCH₃, 1 of the surface's own O has changed site. That state's energy includes this, on which the methods can differ much. With 3 OCH₃, the Hf atom has moved 6.5 Å from its place in the rebuilt surface. With 4 OCH₃, 1 of the surface's own O has changed site. That state's energy includes this, on which the methods can differ much. With 4 OCH₃, the Hf atom has moved 6.4 Å from its place in the rebuilt surface. The whole face can rebuild to a lower form. Its own record lists a doubt.", "r²SCAN+rVV10": -0.33, "HSE06-D3(BJ)": -0.36, "rev-vdW-DF2": -0.32, "RPBE": -0.12, "ωB97M-V": -0.33}], "agreement": {"margin": 0.03, "all methods but RPBE": {"on_each_member's_sign": {"agree": 1, "disagree": 0, "too_close_to_tell": 1}, "on_each_pair's_order": {"agree": 1, "disagree": 0}}, "all methods": {"on_each_member's_sign": {"agree": 1, "disagree": 1}, "on_each_pair's_order": {"agree": 1, "disagree": 0}}, "HSE06-D3(BJ) against r²SCAN+rVV10": {"on_each_member's_sign": {"agree": 1, "disagree": 0, "too_close_to_tell": 1}, "on_each_pair's_order": {"agree": 1, "disagree": 0}, "mean_difference": -0.03, "mean_absolute_difference_as_percent_of_the_mean_size": 17.6, "mean_absolute_difference_in_changes_between_members_as_percent_of_their_mean_size": 0.0}, "rev-vdW-DF2 against r²SCAN+rVV10": {"on_each_member's_sign": {"agree": 1, "disagree": 0, "too_close_to_tell": 1}, "on_each_pair's_order": {"agree": 1, "disagree": 0}, "mean_difference": 0.0, "mean_absolute_difference_as_percent_of_the_mean_size": 5.9, "mean_absolute_difference_in_changes_between_members_as_percent_of_their_mean_size": 6.3}, "ωB97M-V against r²SCAN+rVV10": {"on_each_member's_sign": {"agree": 1, "disagree": 0, "too_close_to_tell": 1}, "on_each_pair's_order": {"agree": 1, "disagree": 0}, "mean_difference": -0.005, "mean_absolute_difference_as_percent_of_the_mean_size": 2.9, "mean_absolute_difference_in_changes_between_members_as_percent_of_their_mean_size": 3.1}, "RPBE against r²SCAN+rVV10": {"on_each_member's_sign": {"agree": 1, "disagree": 0, "too_close_to_tell": 1}, "on_each_pair's_order": {"agree": 1, "disagree": 0}, "mean_difference": 0.135, "mean_absolute_difference_as_percent_of_the_mean_size": 79.4, "mean_absolute_difference_in_changes_between_members_as_percent_of_their_mean_size": 46.9}}}, {"quantity": "the energy of the whole removal from this site by that reagent, in eV", "methods_and_checks": ["A model of a step in thermal atomic layer etching. Materials and reagents are varied systematically, so this pair needn't be a known or workable etch. Each value is the energy of its equation's right side less the left, so a large positive one is a very unfavourable step. What isn't in square brackets is a gas. Each gas is the one written molecule, though some would condense or form dimers, as those of Al and Ga do strongly. Plane-wave PAW DFT, with no zero-point terms. Learned potentials proposed the structures, r²SCAN+rVV10 converged them, and any other method is a single point on those. RPBE has no dispersion term, so can put a state that dispersion binds, as it does a large adsorbed molecule, far too high. This sort missed our check against the temperatures at which chlorosilanes and TiCl₄ begin to etch fluoride powders, which tests only an order. Over 17 cases, the energy of an atom's whole removal from one flat face in r²SCAN+rVV10 put 28 of 38 like pairs (74%) in the measured order, where the mark was 75% and chance gives 50%. Those cases rest on seven slabs, and no other ligand or sort of surface was tested. With two or more ligands on the atom, one search alone can miss a far lower form. "], "members": [{"member": "amorphous HfO₂ with 6.7 F per nm²", "note": "[surface] + 4 Si(CH₃)₃(OCH₃) → [vacancy] + Hf(OCH₃)₄ + 4 SiF(CH₃)₃. It starts from a rebuilt surface, 0.21 eV below the prepared one in r²SCAN+rVV10, in which the Hf atom has 5 F and 1 O as neighbours. An O and an F beside that atom have traded sites. Around the vacancy, 1 of the surface's own O has changed site. That state's energy includes this, on which the methods can differ much. The whole face can rebuild to a lower form. Its own record lists a doubt.", "r²SCAN+rVV10": 4.23, "HSE06-D3(BJ)": 3.94, "rev-vdW-DF2": 3.4, "RPBE": 1.61, "ωB97M-V": 4.38}, {"member": "fluorinated monoclinic HfO₂(-111), with 18.3 F per nm²", "note": "[surface] + 4 Si(CH₃)₃(OCH₃) → [vacancy] + Hf(OCH₃)₄ + 4 SiF(CH₃)₃. It starts from a rebuilt surface, 1.19 eV below the prepared one in r²SCAN+rVV10, in which the Hf atom has already come out onto the surface, 6.3 Å from its site, and has 6 F as neighbours. An O and an F have also traded sites 8 Å from that atom, which gives 0.2 eV of that gain. The whole face can rebuild to a lower form. Its own record lists a doubt.", "r²SCAN+rVV10": 2.47, "HSE06-D3(BJ)": 2.26, "rev-vdW-DF2": 1.95, "RPBE": 0.67, "ωB97M-V": 2.58}], "agreement": {"margin": 0.03, "all methods but RPBE": {"on_each_member's_sign": {"agree": 2, "disagree": 0}, "on_each_pair's_order": {"agree": 1, "disagree": 0}}, "all methods": {"on_each_member's_sign": {"agree": 2, "disagree": 0}, "on_each_pair's_order": {"agree": 1, "disagree": 0}}, "HSE06-D3(BJ) against r²SCAN+rVV10": {"on_each_member's_sign": {"agree": 2, "disagree": 0}, "on_each_pair's_order": {"agree": 1, "disagree": 0}, "mean_difference": -0.25, "mean_absolute_difference_as_percent_of_the_mean_size": 7.5, "mean_absolute_difference_in_changes_between_members_as_percent_of_their_mean_size": 4.5}, "rev-vdW-DF2 against r²SCAN+rVV10": {"on_each_member's_sign": {"agree": 2, "disagree": 0}, "on_each_pair's_order": {"agree": 1, "disagree": 0}, "mean_difference": -0.675, "mean_absolute_difference_as_percent_of_the_mean_size": 20.1, "mean_absolute_difference_in_changes_between_members_as_percent_of_their_mean_size": 17.6}, "ωB97M-V against r²SCAN+rVV10": {"on_each_member's_sign": {"agree": 2, "disagree": 0}, "on_each_pair's_order": {"agree": 1, "disagree": 0}, "mean_difference": 0.13, "mean_absolute_difference_as_percent_of_the_mean_size": 3.9, "mean_absolute_difference_in_changes_between_members_as_percent_of_their_mean_size": 2.3}, "RPBE against r²SCAN+rVV10": {"on_each_member's_sign": {"agree": 2, "disagree": 0}, "on_each_pair's_order": {"agree": 1, "disagree": 0}, "mean_difference": -2.21, "mean_absolute_difference_as_percent_of_the_mean_size": 66.0, "mean_absolute_difference_in_changes_between_members_as_percent_of_their_mean_size": 46.6}}}]}